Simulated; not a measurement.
{"formula": "Y2O2(CO3)", "space_group": "Cmcm", "property": "orbital make-up of the electronic states", "method": {"name": "r²SCAN, with Löwdin's projections of the states", "program": "our DFT code", "known_error": "In our tests on 61 crystals, our DFT code and VASP agreed within 0.05 eV on a centre and 1 point on a share nine times in ten, but another choice of orbitals often changes a share by 10 to 60% of itself, and typically moves a centre by 0.1 eV, or by 0.3 for an early metal's d and 0.7 for a metal's p."}, "notes": ["Our DFT code projects the states on free atoms' orbitals, made orthogonal by Löwdin's method, and our own script averages over energy, so counts and shares are approximate.", "A shell's centre is the mean energy of the middle 80% of its filled states, over all its element's atoms, and its marks are the means around their 10% and 90% points. Its count includes its share of the bonds, so a formally empty shell has one too.", "What a shell has below the lowest energy that is counted, as in the 2s bands of N, O and F, is left out, so its count can be short.", "Energies are from the valence-band top, and states are counted down to −12 eV. A shell may have gaps between its marks, so its centre is a mean and needn't be a level. Weight in a distant band can pull a mark far out, and the centre too.", "The shares of the highest filled and the lowest empty state are means over any states that are degenerate with them. Those within 0.3 eV can differ, since a flatter band nearby can outweigh that state.", "The rest of the states lies in shells that aren't named, such as most elements' outer s, or in no orbital, as between the atoms. Most metals' empty p shells aren't projected on, so their neighbours' counts and shares take in part of that weight.", "The d shell of Y is wide enough to take in part of the neighbours' states, so its weight in the filled states can be too high.", "The remaining notes are on the crystal's structure and ground state.", "The gap in r²SCAN is typically 20 to 30% too narrow, by our tests."], "caution": "The crystal's structure or ground state is in some doubt; see the notes after the results.", "values": {"filled_shells": {"Y 4d": {"electrons_per_atom": 1.2, "centre_eV": -2.44, "lower_mark_eV": -6.1, "upper_mark_eV": -0.9}, "C 2p": {"electrons_per_atom": 1.4, "centre_eV": -6.46, "lower_mark_eV": -7.0, "upper_mark_eV": -5.3}, "O 2p": {"electrons_per_atom": 4.8, "centre_eV": -2.51, "lower_mark_eV": -7.0, "upper_mark_eV": -0.6}}, "shares_within_0.3_eV_of_the_valence_band_top_percent": {"O 2p": 96, "Y 4d": 3, "the rest": 1}, "shares_within_0.3_eV_of_the_conduction_band_bottom_percent": {"Y 4d": 82, "O 2p": 13, "C 2p": 1, "the rest": 3}, "shares_of_the_highest_filled_state_percent": {"O 2p": 97, "Y 4d": 1, "the rest": 1}, "shares_of_the_lowest_empty_state_percent": {"Y 4d": 84, "O 2p": 11, "C 2p": 1, "the rest": 4}}, "structure": {"cell": {"a": 3.766, "b": 6.834, "c": 15.062}, "sites": [["Y", "8f", 0, 0.1654, 0.0933], ["C", "4c", 0, 0.428, 0.25], ["O", "4c", 0, 0.2425, 0.25], ["O", "8f", 0, 0.1633, 0.5576], ["O", "8f", 0, 0.4837, 0.6744]], "relaxed_in": "r²SCAN", "starting_structure": "a calculated one, made by putting other elements into a structure from the Materials Project or the Crystallography Open Database and relaxing it with the learned potential PET-OMat"}, "ground_state": {"method": "r²SCAN", "program": "our DFT code", "energy_above_hull_meV_per_atom": 32, "magnetic_order": "none"}, "notes_on_the_results": {"notes": ["The remaining notes are on the crystal's structure and ground state.", "The crystal lies 32 meV per atom above another structure of this formula, one built by analogy with a form of La₂CO₅, in space group C2/c."]}, "run_times": {"this_property": ["Our DFT code, r²SCAN single point with density of states (16 atoms, 192 k-points, 1,156-point k-mesh for the density of states): 23 s on 16 vCPUs (AMD EPYC)."]}}